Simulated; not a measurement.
{"formula": "TlCaGaO4", "space_group": "Cmcm", "property": "refractive index and optical absorption", "method": {"name": "r²SCAN by independent particles, moved to HSE06's gap, without excitons, local fields, phonons or spin–orbit coupling", "program": "dft", "known_error": "In our tests on 54 crystals with direct gaps over 1.2 eV, it missed the refractive index measured below the gap by 3% on average, while Abbe numbers were about a quarter too high, and absorption near the edge was often only half the measured."}, "notes": ["If p, d or f levels of Tl form a band edge, spin–orbit coupling mixes them, which can brighten a weak or forbidden transition, though not one that parity forbids, and can shrink the spread between polarisations.", "The onsets share the error of HSE06's gap. In our tests on 31 oxides and halides of Zn, Cd, Ga, In, Ge, Sn or Sb, HSE06's gap was nearly always narrower than the measured one, by 0.55 eV on average.", "The remaining notes are on the crystal's structure and ground state.", "The gap in r²SCAN is typically 20 to 30% too narrow, by our tests."], "values": {"refractive_index_at_long_wavelengths": 2.03, "electronic_permittivity": 4.11, "refractive_index_at_589_nm": 2.17, "refractive_index_at_589_nm_by_polarisation": {"along a": 2.05, "along b": 2.16, "along c": 2.29}, "birefringence_at_long_wavelengths": 0.22, "birefringence_at_589_nm": 0.232, "abbe_number": null, "onset_of_direct_absorption_at_1_per_μm_eV": 2.34, "onset_above_band_gap_eV": 0.12, "onset_of_direct_absorption_at_10_per_μm_eV": 3.34, "direct_absorption_at_589_nm_per_μm": 0, "efficiency_of_an_ideal_solar_cell_0.5_μm_thick_by_direct_absorption_percent": 14.8}, "structure": {"cell": {"a": 6.083, "b": 9.683, "c": 6.717}, "sites": [["Tl", "4c", 0, 0.3331, 0.25], ["Ca", "4a", 0, 0, 0], ["Ga", "4c", 0, 0.6423, 0.25], ["O", "8f", 0, 0.2403, 0.5343], ["O", "8g", 0.2314, 0.5164, 0.25]], "relaxed_in": "r²SCAN", "starting_structure": "a calculated one from the Alexandria database"}, "ground_state": {"method": "r²SCAN", "program": "dft", "energy_above_hull_meV_per_atom": 42, "magnetic_order": "none"}, "notes_on_the_results": {"notes": ["Every transition is moved up by 1.10 eV, which makes the least direct gap 2.21 eV, as in HSE06. That is also its band gap.", "The transition across r²SCAN's least direct gap, at Γ, is forbidden or nearly so: its Kane energy 2|p|²/m is under 0.01 eV. The first transition at that point whose mean Kane energy is 1 eV or more lies 0.24 eV higher.", "Some polarisation reaches 1 per μm at 2.27 eV, and at 2.70 eV all of them do, a spread of 0.43 eV. By axis, it is first reached at 2.27 eV along a, 2.70 eV along b and 2.45 eV along c.", "Up to 9 eV, the mean ε₂, smoothed by 0.1 eV, has peaks of 3.7 at 5.6 eV and 2.8 at 7.9 eV.", "The mean index rises by 0.1612 from 656 to 486 nm, for an Abbe number of 7.3, which doesn't count, since the crystal absorbs at or near those wavelengths.", "Sunlight (AM1.5G) offers 10.4 mA/cm² above the band gap of 2.21 eV, of which a film 500 nm thick on a mirror, with no reflection at its front, absorbs 8.4. With only the radiative loss of a perfect absorber with that gap, a film's efficiency would be 14.8%."]}, "run_times": {"this_property": ["HSE06 single point with band energies (14 atoms, 90 k-points, bands at 4 k-points): 37 s on 16 vCPUs (Intel Xeon).", "r²SCAN single point with independent-particle optics (14 atoms, 96 k-points, 48-point k-mesh for the optics, 113 bands, k·p interpolation between the k-points): 47 s on 4 vCPUs (Intel Xeon).", "r²SCAN single point with independent-particle optics (14 atoms, 96 k-points, 1 k-point for the optics, 29 empty bands): 22 s on 4 vCPUs (Intel Xeon).", "Together these used 14 vCPU-minutes."]}}